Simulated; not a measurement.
{"formula": "PbAl2Si2O8", "space_group": "C2/c", "property": "large polarons", "method": {"name": "r²SCAN, by Fröhlich's model and Feynman's solution of it, from the band masses, the Born charges and the vibrations at Γ", "program": "dft", "known_error": "In our tests on six simple semiconductors and halides, the electrons' coupling lay within 20% of the value that follows from measurements in five (listed by Devreese, arXiv:cond-mat/0004497) and was half of it in CuCl (whose measured phonon we took from memory), and holes, edges of d or f bands and compounds of Pb, Bi or Po weren't tested."}, "notes": ["Spin–orbit coupling is left out. Where an edge is made of the levels of Pb, other than s levels, it can change that carrier's mass severalfold, and the other values change with the mass.", "Masses are in electron masses, at the polar phonons' energy from each band edge, and α is the Fröhlich coupling. The model leaves out short-range forces, which can trap a carrier whatever its α.", "Here k is in the reciprocal vectors of the cell that is given.", "The remaining notes are on the crystal's structure and ground state.", "The gap in r²SCAN is typically 20 to 30% too narrow, by our tests.", "With spin–orbit coupling a gap in r²SCAN is usually too narrow, so it needn't be nearer the real one than the gap without."], "caution": "The crystal's structure or ground state is in some doubt; see the notes after the results.", "structure": {"cell": {"a": 13.255, "b": 13.115, "c": 8.39, "beta": 100.33}, "sites": [["Pb", "8f", 0.1738, 0.2421, 0.1927], ["Al", "8f", 0.077, 0.3696, 0.5223], ["Al", "8f", 0.1328, 0.0709, 0.8863], ["Si", "8f", 0.0737, 0.1365, 0.5096], ["Si", "8f", 0.1403, 0.4244, 0.9001], ["O", "8f", 0.051, 0.1308, 1.0037], ["O", "8f", 0.0567, 0.3709, 0.9946], ["O", "8f", 0.1009, 0.2491, 0.4446], ["O", "8f", 0.1154, 0.0596, 0.3861], ["O", "8f", 0.1263, 0.4541, 0.3972], ["O", "8f", 0.1278, 0.121, 0.6951], ["O", "8f", 0.1393, 0.3775, 0.7222], ["O", "8f", 0.2498, 0.3842, 0.0048]], "relaxed_in": "r²SCAN", "starting_structure": "a calculated one from the Materials Project"}, "values": {"electron_frohlich_coupling": 4.77, "electron_polaron_binding_meV": 226, "electron_polaron_mass_m_e": 3.8, "hole_frohlich_coupling": 17.4, "hole_polaron_binding_meV": null, "hole_polaron_mass_m_e": null, "mean_longitudinal_polar_phonon_meV": 44}, "ground_state": {"method": "r²SCAN", "program": "dft", "energy_above_hull_meV_per_atom": 0, "magnetic_order": "none"}, "notes_on_the_results": {"notes": ["ε∞ is 2.89 and ε₀ is 9.84, and 1/ε∞ − 1/ε₀, as a mean over directions, is 0.244. The longitudinal polar modes that screen most lie between 13 and 140 meV. One mean stands for them only roughly.", "Electrons, at the zone-boundary point k = (0, 1, 0): the conductivity mass is 0.96, and α uses ⟨√m⟩² = 0.99. Summed over the polar modes, α is 4.77, and with a mean phonon of 44 meV the length √(ħ/2mω) is 9.3 Å. The polaron is bound by 226 meV, and its mass is 3.8.", "Holes, at Γ: the conductivity mass is 7.5, and α uses ⟨√m⟩² = 13. Summed over the polar modes, α is 17.42, and with a mean phonon of 43 meV the length √(ħ/2mω) is 2.6 Å. The polaron is bound by 1520 meV, and its mass is 130000. With the band's anisotropy, the coupling is taken to add to the polaron's mass as α = 31.07 would in a round band. By direction and band, the masses run from about 2.1 to 44 or more, so one mass stands for them only roughly. The polaron's binding and mass count as no value, since so strongly coupled a carrier may well trap itself and hop, which a large polaron's model doesn't describe. At the zone-boundary point k = (0, 1, 0) the valence bands are within 0.02 eV of this edge, which a parabola with that conductivity mass wouldn't be, so the holes' values are rough.", "The remaining notes are on the crystal's structure and ground state.", "The ground state's band edges weren't searched for again with spin–orbit coupling, so its gap with that may be too wide."]}, "run_times": {"this_property": ["r²SCAN DFPT Γ-point phonons, permittivity and Born charges with their ground state (52 atoms, 18 k-points, further k-points of its own for the field's response): 3.4 min on 16 vCPUs (Intel Xeon).", "r²SCAN single point with band energies, 2 runs (52 atoms, 18 k-points, bands at 105 k-points): 67 to 68 s each on 16 vCPUs (Intel Xeon).", "Together these used 90 vCPU-minutes."]}}